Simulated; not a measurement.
{"formula": "Ba2SmInTe5", "space_group": "Cmc2_1", "property": "relaxed structure and ground state", "method": {"name": "vdW-DF-cx", "program": "VASP 6.6.1", "in_general": "The crystal is relaxed with density functional theory in VASP, a plane-wave PAW code, using vdW-DF-cx, a nonlocal van der Waals functional, with spin. DFT starts from a learned potential's guess (PET-MAD or PET-OMat) where that lies near the starting structure, and from the starting structure too where the guess goes far. A few collinear magnetic orders are tried wherever a moment survives, and the relaxation keeps the starting symmetry unless such an order lowers it. All this is at 0 K, for perfectly ordered crystals, without zero-point energy, spin–orbit coupling or a Hubbard U. VASP gives the energies, forces and stresses, and our own optimiser moves the atoms and the cell, with the stress corrected for the finite cutoff.", "caveats": ["Sm's empty 4f level may really lie below the conduction band, and narrow the gap.", "Holding 4f in the core can leave false steps in formation energy against La and Lu, which keep it in the valence. We haven't measured them in vdW-DF-cx. A frozen 4f shell overstates the lanthanides' contraction. In our r²SCAN tests against measured cells, insulators' volumes were typically 2% too large with Pr or Nd and 1 to 2% too small with Dy to Tm, against 0.5% too large with Y, La or Lu.", "Spin–orbit coupling, which is left out, may narrow or close this gap. In our tests on 257 tellurides, pooled over methods from PBE and r²SCAN to hybrids and G₀W₀, it took 0.2 eV off the gap in the median, and up to 0.6.", "Our PAW files hold the 4f electrons of Sm in the core, as those of a trivalent ion, so its 4f moments and levels are left out unless a method treats that shell by name."]}, "notes": ["Sm is calculated as trivalent, with its 4f electrons held in the core, so their moment and levels are left out."], "structure": {"cell": {"a": 4.551, "b": 20.074, "c": 13.99}, "sites": [["Ba", "4a", 0, 0.1189, 0], ["Ba", "4a", 0, 0.129, 0.367], ["Sm", "4a", 0, 0.2092, 0.6674], ["In", "4a", 0, 0.4445, 0.2469], ["Te", "4a", 0, 0.0472, 0.6263], ["Te", "4a", 0, 0.2927, 0.019], ["Te", "4a", 0, 0.3097, 0.3248], ["Te", "4a", 0, 0.3598, 0.6818], ["Te", "4a", 0, 0.4955, 0.924]], "relaxed_in": "vdW-DF-cx", "starting_structure": "a measured one from the Crystallography Open Database", "before_relaxation": {"space_group": "Cmc2_1", "cell": {"a": 4.535, "b": 20.151, "c": 14.086}, "sites": [["Ba", "4a", 0, 0.1184, 0], ["Ba", "4a", 0, 0.1293, 0.3657], ["Sm", "4a", 0, 0.2089, 0.6646], ["In", "4a", 0, 0.444, 0.2475], ["Te", "4a", 0, 0.0476, 0.631], ["Te", "4a", 0, 0.2924, 0.0178], ["Te", "4a", 0, 0.3107, 0.3205], ["Te", "4a", 0, 0.3584, 0.6809], ["Te", "4a", 0, 0.496, 0.9199]]}}, "values": {"volume_Å3_per_atom": 35.5, "density_g_per_cm3": 6.12, "formation_energy_eV_per_atom": -1.333, "band_gap_eV": 0.56, "least_direct_gap_eV": 0.56, "magnetic_order_without_4f_moments": "none"}, "measured": ["Measured at 153 K: a = 4.535 Å, b = 20.151 Å and c = 14.086 Å (Yin et al., Inorganic Chemistry, 2012; COD 4330902). The relaxed volume is 0.7% smaller. In the measured cell, the relaxed fractional coordinates put every atom within 0.09 Å of its measured place."], "notes_on_the_results": {"notes": ["Relaxed Ba₂SmInTe₅: space group Cmc2_1, 18 atoms in the primitive cell, 35.50 Å³ per atom, 6.12 g/cm³", "Neighbours: Ba1 and Ba2 have 8 Te at 3.44 to 3.98 Å. Sm has 6 Te at 3.03 to 3.30 Å [SmTe₆ octahedron, angles 83 to 95°]. In has 4 Te (1 at 2.76, 2 at 2.84 and 1 at 2.92 Å) [InTe₄, with angles of 94, 106, 107 and 121°]. Te1 has 2 In at 2.84 Å (107° apart), 1 Sm at 3.30 Å and 2 Ba at 3.77 and 3.98 Å. Te2 has 2 Sm at 3.08 Å (95° apart) and 3 Ba (2 at 3.49 and 1 at 3.50 Å). Te3 has 1 In at 2.92 Å, 2 Sm at 3.19 Å and 3 Ba (2 at 3.64 and 1 at 3.68 Å). Te4 has 1 Sm at 3.03 Å and 4 Ba (2 at 3.44 and 2 at 3.46 Å). Te5 has 1 In at 2.76 Å and 4 Ba (2 at 3.47 and 2 at 3.53 Å). The shortest Sm–In distance is 3.99 Å.", "Formation energy: −1.333 eV per atom, from bcc Ba (space group Im-3m), rhombohedral Sm (space group R-3m), tetragonal In (space group I4/mmm) and trigonal Te (space group P3_121).", "Holding 4f in the core can leave false steps in formation energy against La and Lu, which keep it in the valence. We haven't measured them in vdW-DF-cx. A frozen 4f shell overstates the lanthanides' contraction. In our r²SCAN tests against measured cells, insulators' volumes were typically 2% too large with Pr or Nd and 1 to 2% too small with Dy to Tm, against 0.5% too large with Y, La or Lu. Sm's empty 4f level may really lie below the conduction band, and narrow the gap.", "Magnetism: no moments survive from a start with parallel spins. Sm's 4f moment is left out, since its 4f electrons are held in the core.", "Band gap (vdW-DF-cx): 0.56 eV, direct, at Γ. Spin–orbit coupling, which is left out, may narrow or close this gap. In our tests on 257 tellurides, pooled over methods from PBE and r²SCAN to hybrids and G₀W₀, it took 0.2 eV off the gap in the median, and up to 0.6."]}, "run_times": {"this_calculation": ["The learned potential PET-OMat, first guess at the structure, which DFT may not use (18 atoms): 9 s on 4 vCPUs (AMD EPYC).", "VASP, vdW-DF-cx single point, 2 runs (18 atoms): 90 s (10 k-points, spin-polarised, light settings) and 4.2 min (80 k-points) on 32 vCPUs (AMD EPYC).", "The learned potential PET-OMat, finite-difference Hessian to precondition DFT's relaxation, 2 runs (18 atoms): 8 to 10 s each on 4 vCPUs (AMD EPYC).", "VASP, vdW-DF-cx relaxation, 2 runs (18 atoms): 6.1 min (40 k-points, 3 steps) and 8.7 min (20 k-points, 5 steps) on 32 vCPUs.", "VASP, vdW-DF-cx single point with band energies (18 atoms, 40 k-points, bands at 82 k-points): 5.2 min on 32 vCPUs (AMD EPYC).", "Together these used 14 vCPU-hours."]}}